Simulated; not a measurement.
{"formula": "Ca3Th2HfP6", "space_group": "C2/m", "property": "band gap", "method": {"name": "HSE06, without phonons or spin–orbit coupling, but for the values that name the coupling", "program": "dft", "known_error": "In our tests on 27 semiconductors to which it gave under 1 eV, HSE06 missed the measured gap by 0.2 eV on average."}, "notes": ["The change that spin–orbit coupling makes to the gap is from HSE06 made self-consistent with it.", "In our tests on 16 gaps under 4 eV, HSE06 with the coupling was 0.2 eV narrower than measured on average, and it can be 1 eV narrower in an ionic crystal.", "Coordinates of k are in the reciprocal axes of the conventional cell."], "structure": {"cell": {"a": 7.072, "b": 12.252, "c": 7.1, "beta": 109.48}, "sites": [["Ca", "2a", 0, 0, 0], ["Ca", "4g", 0, 0.3317, 0], ["Th", "4h", 0, 0.1663, 0.5], ["Hf", "2d", 0, 0.5, 0.5], ["P", "4i", 0.2626, 0, 0.7316], ["P", "8j", 0.2353, 0.3422, 0.7327]], "relaxed_in": "r²SCAN", "starting_structure": "a calculated one from the Alexandria database"}, "values": {"band_gap_eV": 0.49, "gap_type": "indirect", "valence_top_at": "Γ", "conduction_bottom_at": "zone-boundary point k = (0, 1, 0)", "least_direct_gap_eV": 1.11, "least_direct_gap_at": "zone-boundary point k = (0.5, 0.5, −0.5)", "band_gap_with_spin_orbit_eV": 0.42, "least_direct_gap_with_spin_orbit_eV": 1.01}, "ground_state": {"method": "r²SCAN", "program": "dft", "energy_above_hull_meV_per_atom": 31, "band_gap_eV": 0.34, "band_gap_with_spin_orbit_eV": 0.29, "magnetic_order": "none"}, "run_times": {"this_property": ["HSE06 single point with band energies, 2 runs (12 atoms, bands at 2 k-points): 31 s (18 k-points) and 34 s (4×4×4 k-mesh) on 16 vCPUs (Intel Xeon).", "HSE06+SOC single point with band energies (12 atoms, 18 k-points, bands at 2 k-points): 1.8 min on 16 vCPUs (Intel Xeon).", "Together these used 46 vCPU-minutes."]}}